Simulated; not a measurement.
{"formula": "Hf3Zr3MnSb2", "space_group": "P-62m", "property": "altermagnetism and spin splitting", "method": {"name": "r²SCAN", "program": "dft", "known_error": "Its classing of a given order agreed with a second analysis for all 137 antiferromagnets in our tests, so it is as sure as the calculated order and structure."}, "notes": ["The values leave out spin–orbit coupling.", "The remaining notes are on the crystal's structure and ground state.", "r²SCAN can give a metal moments that are too large, or that the real one lacks, and can choose the wrong order."], "structure": {"cell": {"a": 7.686, "c": 3.763}, "sites": [["Hf", "3f", 0.2396, 0, 0], ["Zr", "3g", 0.5997, 0, 0.5], ["Mn", "1b", 0, 0, 0.5], ["Sb", "2c", "1/3", "2/3", 0]], "relaxed_in": "r²SCAN", "starting_structure": "a calculated one from the Open Quantum Materials Database"}, "values": {"is_altermagnet": false, "largest_spin_moment_within_a_sphere_μB": 2.82}, "ground_state": {"method": "r²SCAN", "program": "dft", "energy_above_hull_meV_per_atom": 0, "magnetic_order": "antiferromagnetic"}, "notes_on_the_results": {"notes": ["In the calculated order, spins are parallel out to 7.53 Å, and opposed in 2/3 of the Mn–Mn pairs at 7.69 Å and in 2/3 at 8.56 Å. The real crystal's pattern can be another.", "It isn't an altermagnet, since a translation takes one spin's atoms to the other's, which makes the two spins' bands the same at every k-point. None of the orders that were searched is one."]}}